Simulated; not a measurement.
{"material": "In(101) on HfO₂(110) (polar orthorhombic hafnia structure)", "family": "metal films on oxides and halides", "design": {"metal": "In(101)", "substrate": "o-HfO2(110)"}, "interface": "In(101) on HfO₂(110) (polar orthorhombic hafnia structure)", "metal_structure": "body-centred tetragonal", "model": "A clean film on a clean face, at 0 K. It is strained to a common cell with at least six of its atoms to a layer, and never to a smaller one or a multiple of that, even where the two lattices match, so it usually meets the face at many different sites. The work of adhesion is the work to part them, or twice the metal's surface energy if that is less. The contact angle follows from it by the Young–Dupré equation.", "method": "r²SCAN+rVV10 with PAW at 450 eV, in the DFT code. The learned potential PET-MAD searched for the face's reconstruction and the film's placing, and DFT relaxed the lowest that it found, with the ceramic's lower half held and the film's outer layers rigid. There is no dipole correction. Each material's crystal and surface energy, and an insulator's band edges, were calculated once beforehand, and aren't among this design's timed runs.", "check_against_measurements": {"summary": "The work of adhesion was compared with published wetting, mostly read at second hand (Harding 1970, Ogino 1973, Li 1992, Gladkikh 2015, and others). Nearly all is of liquid drops, whose works were divided by 0.78, the median ratio of the liquids' measured tensions to the calculated surface energies. On 46 pairs, changes were 0.73 J/m² off, against 0.84 for predicting none, but changes of substrate alone were no better than predicting none, and Fe, Co and Ni on silica came out about 1 J/m² too low. So the least change is supported only for a change of metal. A single contact angle, fitted to all pairs, does better, at 0.60. Pairs that reacted in the laboratory were left out, though some are allowed here, such as Ti on MgO. The angle was not scored, and the height and the barrier are unchecked. Three pairs that were found later, on Y₂O₃ and BaTiO₃, were missed by 0.4 to 0.6 J/m², and leave those figures nearly as they are. Only 16 of the listed crystals were compared, so the rest are unchecked, as are films of Sb, Bi and compounds.", "properties": {"work of adhesion": {"bar": "missed, with an error in a change of 0.73 J/m² where at most 0.45 was allowed, and 73% of signs right where 80% were needed", "least_change_taken_as_resolved": "0.8 J/m²"}}, "failed": {"a work of adhesion's change between two substrates": "an error in a change of 0.68 J/m², against a bar of 0.45 and 0.60 for predicting no change"}}, "caution": "Some of these results are doubtful; see the notes after them.", "work_of_adhesion_J_per_m2": 0.94, "work_to_part_J_per_m2": 0.94, "work_to_part_before_sides_relax_J_per_m2": 1.24, "work_to_part_by_PET_MAD_J_per_m2": 0.63, "given_back_as_sides_relax_J_per_m2": {"film": 0.14, "ceramic": 0.16}, "contact_angle_degrees": 36, "metal_surface_energy_J_per_m2": 0.52, "ceramic_surface_energy_mean_of_both_faces_J_per_m2": 2.02, "first_layer_above_highest_ceramic_atom_angstrom": 2.45, "first_layer_to_nearest_ceramic_atom": {"In–O": {"least_angstrom": 2.19, "mean_angstrom": 2.98, "film_atoms": 11, "film_atoms_near_the_least": 5, "near_means_within_angstrom": 0.35}, "In–Hf": {"least_angstrom": 3.15, "mean_angstrom": 3.46, "film_atoms": 11, "film_atoms_near_the_least": 6, "near_means_within_angstrom": 0.35}}, "in_the_top_angstrom_of_a_cell_of_the_bare_face": "4 O and 2 Hf", "area_angstrom2": 109.7, "film_principal_strains": [0.0402, 0.0093], "angle_as_laid_between_film_shortest_in_plane_bond_and_face_shortest_repeat_degrees": 82.1, "k_mesh": [3, 2, 1], "electron_barrier_with_HSE06_edges_eV": 2.33, "ceramic_HSE06_gap_on_its_mesh_eV": 6.14, "barrier_range_over_the_middle_atoms_eV": 0.33, "barrier_definition": "The bulk's HSE06 conduction edge, lined up on the electrostatic potential at the slab's middle atoms, less the slab's r²SCAN+rVV10 Fermi level. The range is the span of those atoms' line-ups. That span is between single sites of a thin, relaxed slab, and isn't the mean's error. In 173 test designs the innermost atoms alone moved the mean by at most about 0.25 eV.", "bulk_HSE06_and_r2SCAN_edges_seconds_on_16_CPUs": 103, "crystals": ["HfO₂ is indexed in Pca21, with a = 5.230 Å, b = 5.018 Å, c = 5.045 Å, as DFT relaxed it. It started from the Materials Project's entry mp-685097, which PET-MAD relaxed first."], "structure_relaxed_by_PET_MAD": {"cell_angstrom": [[-7.248, 5.045, 0.0], [-7.248, -10.09, 0.0], [0.0, 0.0, 30.922]], "elements": ["O", "O", "O", "O", "O", "O", "O", "O", "O", "Hf", "Hf", "Hf", "Hf", "Hf", "Hf", "O", "O", "O", "O", "O", "O", "Hf", "Hf", "Hf", "Hf", "Hf", "Hf", "O", "O", "O", "O", "O", "O", "O", "O", "O", "O", "O", "O", "O", "O", "O", "O", "O", "O", "Hf", "Hf", "Hf", "Hf", "Hf", "Hf", "O", "O", "O", "O", "O", "O", "Hf", "Hf", "Hf", "Hf", "Hf", "Hf", "O", "O", "O", "O", "O", "O", "O", "O", "O", "O", "O", "O", "O", "O", "O", "O", "O", "O", "Hf", "Hf", "Hf", "Hf", "Hf", "Hf", "O", "O", "O", "O", "O", "O", "Hf", "Hf", "Hf", "Hf", "Hf", "Hf", "O", "O", "O", "O", "O", "O", "O", "O", "O", "In", "In", "In", "In", "In", "In", "In", "In", "In", "In", "In", "In", "In", "In", "In", "In", "In", "In", "In", "In", "In", "In", "In", "In", "In", "In", "In", "In", "In", "In", "In", "In", "In", "In", "In", "In", "In", "In", "In", "In", "In", "In", "In", "In"], "positions_angstrom": [[-9.702, -3.844, 5.5], [-2.454, 1.201, 5.5], [-9.702, 1.201, 5.5], [-6.848, -6.695, 5.515], [-6.848, 3.395, 5.515], [-6.848, -1.65, 5.515], [-9.609, -1.231, 5.672], [-9.609, -6.276, 5.672], [-2.361, -1.231, 5.672], [-11.287, -5.038, 5.947], [-4.039, 0.007, 5.947], [-4.039, -5.038, 5.947], [-7.954, -5.118, 5.973], [-0.706, -0.073, 5.973], [-7.954, -0.073, 5.973], [-13.192, -4.218, 6.04], [-5.944, 0.827, 6.04], [-5.944, -4.218, 6.04], [-11.689, -1.812, 6.796], [-11.689, -6.856, 6.796], [-4.441, -1.812, 6.796], [-9.733, -2.536, 7.228], [-9.733, -7.581, 7.228], [-2.484, -2.536, 7.228], [-6.286, -7.548, 7.247], [-6.286, 2.542, 7.247], [-6.286, -2.503, 7.247], [-8.044, -3.778, 7.596], [-8.044, -8.823, 7.596], [-8.044, 1.267, 7.596], [-10.879, -4.327, 7.706], [-3.631, 0.718, 7.706], [-3.631, -4.327, 7.706], [-8.005, -1.235, 7.702], [-8.005, -6.28, 7.702], [-8.005, 3.81, 7.702], [-13.146, -3.79, 9.059], [-5.897, 1.255, 9.059], [-5.897, -3.79, 9.059], [-10.331, -1.828, 9.101], [-10.331, -6.873, 9.101], [-3.083, -1.828, 9.101], [-5.81, -6.303, 9.154], [-5.81, 3.787, 9.154], [-5.81, -1.258, 9.154], [-7.61, -5.029, 9.394], [-0.362, 0.016, 9.394], [-7.61, 0.016, 9.394], [-11.4, -5.066, 9.566], [-4.152, -0.022, 9.566], [-4.152, -5.066, 9.566], [-9.432, -4.352, 9.977], [-2.184, 0.693, 9.977], [-9.432, 0.693, 9.977], [-7.926, -1.805, 10.461], [-7.924, -6.843, 10.464], [-7.926, 3.232, 10.446], [-5.976, -7.584, 10.835], [-5.972, 2.512, 10.824], [-5.975, -2.534, 10.828], [-9.749, -2.526, 10.987], [-9.74, -7.571, 10.987], [-2.5, -2.521, 10.984], [-11.565, -3.796, 11.25], [-4.324, 1.251, 11.245], [-4.318, -3.795, 11.255], [-7.054, -9.359, 11.301], [-7.046, 0.723, 11.299], [-7.047, -4.319, 11.305], [-11.458, -1.276, 11.336], [-11.446, -6.321, 11.332], [-4.228, -1.278, 11.328], [-9.404, -3.769, 12.73], [-2.181, 1.274, 12.714], [-9.393, 1.279, 12.722], [-6.474, -6.827, 12.733], [-6.465, 3.268, 12.697], [-6.495, -1.791, 12.729], [-9.32, -1.266, 12.816], [-9.305, -6.315, 12.828], [-2.088, -1.26, 12.783], [-11.092, -5.066, 13.05], [-3.862, 0.001, 13.035], [-3.84, -5.045, 13.05], [-7.625, -5.066, 13.12], [-0.393, -0.023, 13.133], [-7.63, -0.016, 13.11], [-12.89, -4.353, 13.653], [-5.668, 0.705, 13.658], [-5.651, -4.34, 13.667], [-11.41, -1.746, 14.31], [-11.415, -6.801, 14.292], [-4.165, -1.752, 14.282], [-9.452, -2.565, 14.479], [-9.437, -7.635, 14.484], [-2.184, -2.535, 14.468], [-6.067, -7.607, 14.534], [-6.085, 2.536, 14.517], [-6.052, -2.532, 14.532], [-7.772, -3.767, 14.744], [-7.77, -8.786, 14.676], [-7.78, 1.256, 14.747], [-10.472, -4.296, 14.92], [-3.231, 0.728, 14.899], [-3.219, -4.291, 14.909], [-7.723, -1.298, 14.912], [-7.7, -6.327, 14.922], [-7.737, 3.715, 14.843], [-2.236, -2.121, 17.74], [-7.616, 0.111, 16.778], [-5.675, -2.298, 17.729], [-11.324, 0.238, 16.846], [-9.612, -2.148, 17.815], [-7.494, -5.016, 16.807], [-13.067, -2.783, 17.752], [-10.933, -4.896, 16.954], [-9.392, -7.458, 17.793], [-12.988, -7.202, 17.653], [-3.998, 0.322, 16.894], [-7.574, 2.418, 20.104], [-5.556, -0.22, 20.114], [-3.755, -3.173, 20.175], [-8.756, -0.603, 20.19], [-7.076, -3.522, 20.121], [-4.776, -6.205, 20.114], [-10.322, -4.045, 20.166], [-7.972, -6.577, 20.184], [-13.639, -4.579, 20.111], [-11.418, -7.168, 20.217], [-2.33, 0.139, 20.015], [-7.887, 4.354, 22.722], [-5.91, 1.602, 22.722], [-3.933, -1.15, 22.722], [-9.204, 1.143, 22.722], [-7.228, -1.608, 22.722], [-5.251, -4.36, 22.722], [-10.522, -2.067, 22.722], [-8.546, -4.819, 22.722], [-6.569, -7.57, 22.722], [-11.84, -5.277, 22.722], [-9.863, -8.029, 22.722], [-2.154, -2.107, 25.422], [-7.426, 0.186, 25.422], [-5.449, -2.566, 25.422], [-10.721, -0.273, 25.422], [-8.744, -3.024, 25.422], [-6.767, -5.776, 25.422], [-12.038, -3.483, 25.422], [-10.062, -6.235, 25.422], [-8.085, -8.987, 25.422], [-6.108, 3.396, 25.422], [-4.131, 0.644, 25.422]]}, "structure_relaxed_by_DFT": {"cell_angstrom": [[-7.248, 5.045, 0.0], [-7.248, -10.09, 0.0], [0.0, 0.0, 30.922]], "elements": ["O", "O", "O", "O", "O", "O", "O", "O", "O", "Hf", "Hf", "Hf", "Hf", "Hf", "Hf", "O", "O", "O", "O", "O", "O", "Hf", "Hf", "Hf", "Hf", "Hf", "Hf", "O", "O", "O", "O", "O", "O", "O", "O", "O", "O", "O", "O", "O", "O", "O", "O", "O", "O", "Hf", "Hf", "Hf", "Hf", "Hf", "Hf", "O", "O", "O", "O", "O", "O", "Hf", "Hf", "Hf", "Hf", "Hf", "Hf", "O", "O", "O", "O", "O", "O", "O", "O", "O", "O", "O", "O", "O", "O", "O", "O", "O", "O", "Hf", "Hf", "Hf", "Hf", "Hf", "Hf", "O", "O", "O", "O", "O", "O", "Hf", "Hf", "Hf", "Hf", "Hf", "Hf", "O", "O", "O", "O", "O", "O", "O", "O", "O", "In", "In", "In", "In", "In", "In", "In", "In", "In", "In", "In", "In", "In", "In", "In", "In", "In", "In", "In", "In", "In", "In", "In", "In", "In", "In", "In", "In", "In", "In", "In", "In", "In", "In", "In", "In", "In", "In", "In", "In", "In", "In", "In", "In"], "positions_angstrom": [[-9.702, -3.844, 5.5], [-2.454, 1.201, 5.5], [-9.702, 1.201, 5.5], [-6.848, -6.695, 5.515], [-6.848, 3.395, 5.515], [-6.848, -1.65, 5.515], [-9.609, -1.231, 5.672], [-9.609, -6.276, 5.672], [-2.361, -1.231, 5.672], [-11.287, -5.038, 5.947], [-4.039, 0.007, 5.947], [-4.039, -5.038, 5.947], [-7.954, -5.118, 5.973], [-0.706, -0.073, 5.973], [-7.954, -0.073, 5.973], [-13.192, -4.218, 6.04], [-5.944, 0.827, 6.04], [-5.944, -4.218, 6.04], [-11.689, -1.812, 6.796], [-11.689, -6.856, 6.796], [-4.441, -1.812, 6.796], [-9.733, -2.536, 7.228], [-9.733, -7.581, 7.228], [-2.484, -2.536, 7.228], [-6.286, -7.548, 7.247], [-6.286, 2.542, 7.247], [-6.286, -2.503, 7.247], [-8.044, -3.778, 7.596], [-8.044, -8.823, 7.596], [-8.044, 1.267, 7.596], [-10.879, -4.327, 7.706], [-3.631, 0.718, 7.706], [-3.631, -4.327, 7.706], [-8.005, -1.235, 7.702], [-8.005, -6.28, 7.702], [-8.005, 3.81, 7.702], [-13.146, -3.79, 9.059], [-5.897, 1.255, 9.059], [-5.897, -3.79, 9.059], [-10.331, -1.828, 9.101], [-10.331, -6.873, 9.101], [-3.083, -1.828, 9.101], [-5.81, -6.303, 9.154], [-5.81, 3.787, 9.154], [-5.81, -1.258, 9.154], [-7.61, -5.029, 9.394], [-0.362, 0.016, 9.394], [-7.61, 0.016, 9.394], [-11.4, -5.066, 9.566], [-4.152, -0.022, 9.566], [-4.152, -5.066, 9.566], [-9.432, -4.352, 9.977], [-2.184, 0.693, 9.977], [-9.432, 0.693, 9.977], [-7.927, -1.823, 10.424], [-7.925, -6.862, 10.426], [-7.927, 3.217, 10.415], [-5.978, -7.578, 10.847], [-5.976, 2.514, 10.836], [-5.977, -2.531, 10.84], [-9.747, -2.516, 11.0], [-9.74, -7.563, 11.002], [-2.499, -2.513, 10.998], [-11.567, -3.788, 11.231], [-4.323, 1.258, 11.227], [-4.319, -3.787, 11.234], [-7.04, -9.375, 11.282], [-7.033, 0.706, 11.281], [-7.035, -4.336, 11.284], [-11.457, -1.272, 11.322], [-11.447, -6.317, 11.318], [-4.224, -1.272, 11.316], [-9.397, -3.764, 12.7], [-2.17, 1.28, 12.694], [-9.389, 1.284, 12.696], [-6.466, -6.827, 12.714], [-6.458, 3.266, 12.685], [-6.483, -1.788, 12.708], [-9.309, -1.261, 12.787], [-9.297, -6.312, 12.794], [-2.074, -1.253, 12.758], [-11.091, -5.054, 13.053], [-3.859, 0.009, 13.048], [-3.841, -5.038, 13.063], [-7.626, -5.06, 13.126], [-0.391, -0.012, 13.14], [-7.631, -0.008, 13.123], [-12.893, -4.342, 13.636], [-5.666, 0.714, 13.638], [-5.654, -4.33, 13.64], [-11.402, -1.745, 14.276], [-11.406, -6.796, 14.258], [-4.161, -1.748, 14.244], [-9.433, -2.548, 14.469], [-9.429, -7.615, 14.479], [-2.179, -2.521, 14.462], [-6.066, -7.597, 14.541], [-6.077, 2.542, 14.521], [-6.054, -2.525, 14.529], [-7.767, -3.746, 14.707], [-7.768, -8.77, 14.661], [-7.778, 1.287, 14.714], [-10.462, -4.292, 14.874], [-3.23, 0.745, 14.87], [-3.228, -4.273, 14.875], [-7.709, -1.278, 14.883], [-7.698, -6.313, 14.89], [-7.721, 3.742, 14.818], [-2.197, -2.154, 17.658], [-7.628, 0.189, 16.892], [-5.655, -2.257, 17.684], [-11.238, 0.193, 16.883], [-9.489, -2.285, 17.748], [-7.542, -5.034, 16.902], [-13.018, -2.656, 17.722], [-11.044, -4.872, 16.9], [-9.526, -7.394, 17.747], [-13.082, -7.1, 17.63], [-3.961, 0.309, 16.913], [-7.629, 2.383, 20.044], [-5.621, -0.202, 19.998], [-3.787, -3.112, 20.06], [-8.804, -0.619, 20.074], [-7.147, -3.571, 19.985], [-4.741, -6.156, 20.039], [-10.362, -4.093, 20.062], [-7.924, -6.646, 20.056], [-13.652, -4.608, 19.945], [-11.447, -7.25, 20.128], [-2.318, 0.14, 19.885], [-7.868, 4.31, 22.556], [-5.891, 1.558, 22.556], [-3.914, -1.193, 22.556], [-9.186, 1.1, 22.556], [-7.209, -1.652, 22.556], [-5.232, -4.404, 22.556], [-10.504, -2.11, 22.556], [-8.527, -4.862, 22.556], [-6.55, -7.614, 22.556], [-11.822, -5.321, 22.556], [-9.845, -8.073, 22.556], [-2.136, -2.151, 25.255], [-7.408, 0.142, 25.255], [-5.431, -2.609, 25.255], [-10.702, -0.316, 25.255], [-8.725, -3.068, 25.255], [-6.748, -5.82, 25.255], [-12.02, -3.527, 25.255], [-10.043, -6.278, 25.255], [-8.066, -9.03, 25.255], [-6.09, 3.353, 25.255], [-4.113, 0.601, 25.255]]}, "notes_on_the_results": {"warnings": ["The first layer's atoms have moved sideways against one another by 0.8 Å in rms, so that layer has turned or rearranged under the rest of the film, and the results are for that structure. In PET-MAD this placing takes 0.63 J/m² to part, against a median of 0.63 for all 16."]}, "run_times": ["search of a film's placings with PET-MAD (152 atoms): 212 s on 16 vCPUs (AMD EPYC).", "r²SCAN+rVV10 relaxation of a slab, 5 runs (44 to 152 atoms): 36 to 454 s each on 16 vCPUs (AMD EPYC, Intel Xeon).", "r²SCAN+rVV10 levels of a slab (152 atoms): 166 s on 16 vCPUs (Intel Xeon)."]}